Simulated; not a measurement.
{"formula": "ScHfZn6", "space_group": "Amm2", "property": "electric field gradients and quadrupole couplings", "method": {"name": "r²SCAN", "program": "dft", "known_error": "In our tests on 74 crystals, 83 quadrupole couplings of various elements lay typically 10% from the measured ones, and within 25% four times in five, though small ones can be far off."}, "notes": ["The gradients are for atoms at rest. Vzz is the tensor's principal value of largest size. A coupling is the size of eQVzz/h, for the isotope's tabulated quadrupole moment Q (Stone, IAEA, INDC(NDS)-0833, 2021). A site's number counts its element's sites in the structure's order.", "Spin–orbit coupling is left out, which can move the gradients at and beside Hf. In our tests it moved some heavy elements' by next to nothing, and Bi's in Bi₂Se₃ by over half.", "At Hf, Zn1, Zn2, Zn3 and Zn4, a coarser mesh of k-points may change the gradient by up to a quarter, or by 0.04 × 10²¹ V/m² where it is small."], "caution": "Some of these results are doubtful; see the notes after them.", "values": {"sites": {"Sc": {"Vzz_1e21_V_per_m2": -2.08, "asymmetry": 0.42, "Vzz_axis": "along c", "isotope": "45Sc", "quadrupole_coupling_size_MHz": 11.1, "highest_NQR_line_MHz": 2.33}, "Hf": {"Vzz_1e21_V_per_m2": -12.6, "asymmetry": 0.25, "isotope": "177Hf", "quadrupole_coupling_size_MHz": 1023, "highest_NQR_line_MHz": 218}, "Zn1": {"Vzz_1e21_V_per_m2": -3.88, "asymmetry": 0.89, "isotope": "67Zn", "quadrupole_coupling_size_MHz": 11.4, "highest_NQR_line_MHz": 3.09}, "Zn2": {"Vzz_1e21_V_per_m2": 5.03, "asymmetry": 0.07, "isotope": "67Zn", "quadrupole_coupling_size_MHz": 14.8, "highest_NQR_line_MHz": 4.45}, "Zn3": {"Vzz_1e21_V_per_m2": 4.27, "asymmetry": 0.74, "isotope": "67Zn", "quadrupole_coupling_size_MHz": 12.6, "highest_NQR_line_MHz": 3.48}, "Zn4": {"Vzz_1e21_V_per_m2": -5.81, "asymmetry": 0.58, "isotope": "67Zn", "quadrupole_coupling_size_MHz": 17.1, "highest_NQR_line_MHz": 4.86}}}, "structure": {"cell": {"a": 4.277, "b": 6.168, "c": 9.644}, "sites": [["Sc", "2a", 0, 0, 0], ["Hf", "2b", 0.5, 0, 0.2806], ["Zn", "2a", 0, 0, 0.4672], ["Zn", "2b", 0.5, 0, 0.8094], ["Zn", "4d", 0, 0.212, 0.731], ["Zn", "4e", 0.5, 0.2136, 0.5494]], "relaxed_in": "r²SCAN", "starting_structure": "a calculated one from the Open Quantum Materials Database"}, "ground_state": {"method": "r²SCAN", "program": "dft", "energy_above_hull_meV_per_atom": 15, "magnetic_order": "none"}, "notes_on_the_results": {"notes": ["Where the asymmetry is near 1, Vzz's sign and axis say little."]}, "run_times": {"this_property": ["r²SCAN single point with electric field gradients, 2 runs (8 atoms): 31 s (1,536 k-points) and 45 s (3,136 k-points) on 16 vCPUs (AMD EPYC)."]}}